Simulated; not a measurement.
{"formula": "LiBrO4·3H2O", "space_group": "P6_3mc", "property": "Pockels effect", "method": {"name": "r²SCAN perturbation theory for χ⁽²⁾, the Raman tensors and the Born charges, and r²SCAN+rVV10 finite displacements for the vibrations at Γ, in a clamped cell at 0 K and at low optical frequency", "program": "The DFT code, with our own scripts for combining those by Veithen, Gonze and Ghosez's formula", "known_error": "In our tests on ten bulk crystals with gaps over 1.5 eV in r²SCAN, a main entry was typically 16% from the measured one and 0.6 to 1.3 times it, but three or four times off against films of AlN and GaN, and other entries were rougher."}, "notes": ["r is in Voigt's notation, with x along a and z along c. Symmetry gives the entries that aren't listed, and all change sign in the inverted crystal.", "Each largest value is over all polarisations of the light and directions of the field. The field's sense, which isn't given, is the one that makes r positive, and its parts' signs follow that.", "A field E changes the refractive index n by −n³rE/2.", "The groups that contain hydrogen are held in one orientation here. In a real crystal such groups often turn or are disordered, which can average their share of the effect away.", "The remaining notes are on the crystal's structure and ground state.", "The gap in r²SCAN+rVV10 is typically 20 to 30% too narrow, by our tests."], "structure": {"cell": {"a": 7.719, "c": 5.309}, "sites": [["Li", "2a", 0, 0, 0], ["H", "12d", 0.0652, 0.3301, 0.2463], ["Br", "2b", "1/3", "2/3", 0.7861], ["O", "2b", "1/3", "2/3", 0.0908], ["O", "6c", 0.1209, 0.8791, 0.2498], ["O", "6c", 0.4475, 0.5525, 0.6802]], "relaxed_in": "r²SCAN+rVV10", "starting_structure": "a measured one from the Crystallography Open Database"}, "values": {"largest_r_pm_per_V": 1.85, "largest_n3r_pm_per_V": 6.65, "largest_n3r_over_the_permittivity_along_the_field_pm_per_V": 1.24, "of_the_largest_r": {"light_polarised": "along c", "field": "along c", "electrons_part_pm_per_V": 0.19, "ions_part_pm_per_V": 1.66, "clamped_permittivity_along_the_field": 5.36, "vibrations_that_give_most": [{"frequency_cm-1": 394, "part_pm_per_V": 1.2, "kinetic_energy": "77% on O and 21% on Br"}, {"frequency_cm-1": 65, "part_pm_per_V": 0.52, "kinetic_energy": "71% on O and 17% on Br"}, {"frequency_cm-1": 886, "part_pm_per_V": -0.47, "kinetic_energy": "77% on O and 22% on Br"}]}, "r_pm_per_V": {"r33": -1.85, "r13": 1.36, "r51": 1.06}, "electrons_parts_pm_per_V": {"r33": -0.19, "r13": 0.53, "r51": 0.57}, "ions_parts_pm_per_V": {"r33": -1.66, "r13": 0.84, "r51": 0.49}, "refractive_indices_for_light_polarised": {"across c": 1.585, "along c": 1.532}}, "ground_state": {"method": "r²SCAN+rVV10", "program": "dft", "energy_above_hull_meV_per_atom": 93, "magnetic_order": "none"}, "notes_on_the_results": {"notes": ["The electrons' response keeps r²SCAN's own gap, which is about 4.1 eV on its k-mesh, though a mesh can miss the band edges. The cell is clamped, as above its acoustic resonances, so the part that a piezoelectric strain adds is left out.", "An assumed error of 0.06 eV/Å² in the force constants could change the largest r by about 0.22 pm/V.", "The product n³r is largest for about the same light and field as r.", "The ratio of n³r to the clamped permittivity along the field is largest for about the same light and field as r.", "The remaining notes are on the crystal's structure and ground state.", "Its volume ends 7% smaller than in the measured structure from which it began. The calculation leaves out thermal and zero-point expansion."]}, "run_times": {"this_property": ["r²SCAN DFPT Raman tensors and χ⁽²⁾ with their ground state (30 atoms, 12 k-points, 36-point k-mesh for the density and further k-points of its own for the field's response): 45 s on 16 vCPUs (AMD EPYC).", "r²SCAN+rVV10 finite-difference Γ-point phonons with their ground state (30 atoms, 45 k-points): 81 s on 16 vCPUs (AMD EPYC).", "r²SCAN DFPT permittivity and Born charges with their ground state (30 atoms, 45 k-points, further k-points of its own for the field's response): 15 s on 16 vCPUs (AMD EPYC).", "Together these used 38 vCPU-minutes."]}}